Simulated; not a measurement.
{"formula": "ZrPt4", "space_group": "Imma", "property": "Bader charges", "method": {"name": "r²SCAN, with Bader's analysis of the density", "program": "our DFT code", "known_error": "In our tests on over 100 crystals, our DFT code's and VASP's mean charges of an element differed by 0.01 e in the median, and by about 0.3 e at most, in perchlorates, where our DFT code's match a calculation with all the electrons."}, "notes": ["A Bader charge is not an oxidation state: in a salt it's usually smaller, and in an alloy it also counts how the atoms share the space.", "Our own script averages the atoms' charges, and gives any maximum of the density on a bond between two like atoms of a non-metal or metalloid to those atoms.", "Electrons between the atoms, as in an electride, count as an atom's unless the density has a maximum there.", "The values leave out spin–orbit coupling."], "values": {"mean_charges_e": {"Zr": 1.97, "Pt": -0.49}, "mean_basin_volumes_Å3": {"Zr": 11.6, "Pt": 17.5}}, "structure": {"cell": {"a": 4.136, "b": 5.62, "c": 14.07}, "sites": [["Zr", "4e", 0, 0.25, 0.3909], ["Pt", "4a", 0, 0, 0], ["Pt", "4e", 0, 0.25, 0.5961], ["Pt", "8h", 0, 0.0086, 0.8084]], "relaxed_in": "r²SCAN", "starting_structure": "a calculated one from the Alexandria database"}, "ground_state": {"method": "r²SCAN", "program": "our DFT code", "energy_above_hull_meV_per_atom": 53, "magnetic_order": "none"}, "notes_on_the_results": {"notes": ["The remaining notes are on the crystal's structure and ground state.", "Another structure of this formula, one built by analogy with a form of HfPt₄, in space group P4/mmm, lies 35 meV per atom below the crystal."]}, "run_times": {"this_property": ["Our DFT code, r²SCAN single point with Bader charges (10 atoms, 560 k-points): 64 s on 4 vCPUs (Intel Xeon)."]}}